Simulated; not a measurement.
{"formula": "Rb2TeBr6", "space_group": "I4/m", "property": "spin–orbit splittings at the band edges", "method": {"name": "r²SCAN with spin–orbit coupling", "program": "dft", "known_error": "In our tests on 11 semiconductors with no atom heavier than tellurium, r²SCAN's split-off energies were typically 5% under the measured ones (in Carrier and Wei, arXiv:cond-mat/0403409), while its gaps are usually too narrow, and its spin splittings have had only one test against measurement (Sakano et al., arXiv:1205.3005)."}, "notes": ["The bands, and so the gap, were made self-consistent with spin–orbit coupling, with no atom moved.", "The crystal has an inversion, which with time reversal keeps every level twofold, so no band's spins are split.", "Coordinates of k are in the reciprocal axes of the conventional cell.", "The remaining notes are on the crystal's structure and ground state.", "The gap of a halide in r²SCAN+rVV10 is typically 25 to 35% too narrow, by our tests."], "values": {"r²SCAN_gap_without_the_coupling_eV": 2.15, "r²SCAN_gap_with_the_coupling_eV": 2.06, "valence_top_at": "zone-boundary point k = (0.5, 0.5, 0.5)", "conduction_bottom_at": "zone-boundary point k = (0.5, 0, 0.5)", "valence_spin_splitting_meV": 0, "valence_spin_splitting_coefficient_α_eV_Å": 0, "conduction_spin_splitting_meV": 0, "conduction_spin_splitting_coefficient_α_eV_Å": 0}, "measured": ["Measured on Rb2TeBr6 (Fm-3m): band gap 2.19 eV (experimental optical value tabulated in a review).", "Measured on Rb2TeBr6 (Fm-3m): optical gap 2.07 eV (powder, UV-visible absorption edge)."], "structure": {"cell": {"a": 7.484, "c": 10.95}, "sites": [["Rb", "4d", 0, 0.5, 0.25], ["Te", "2a", 0, 0, 0], ["Br", "4e", 0, 0, 0.248], ["Br", "8h", 0.2205, 0.287, 0]], "relaxed_in": "r²SCAN+rVV10", "starting_structure": "a calculated one from the Materials Project"}, "ground_state": {"method": "r²SCAN+rVV10", "program": "dft", "energy_above_hull_meV_per_atom": 0, "magnetic_order": "none"}, "notes_on_the_results": {"notes": ["Without the coupling, neither edge is a threefold level that lies clear of the other bands, so no split-off energy is given."]}, "run_times": {"this_property": ["r²SCAN single point, 2 runs (9 atoms): 5 s (3×3×3 k-mesh) and 8 s (5×5×5 k-mesh) on 4 vCPUs (AMD EPYC).", "r²SCAN single point with band energies, 2 runs (9 atoms, 3×3×3 k-mesh): 11 s (bands at 45 k-points) and 12 s (bands at 55 k-points) on 4 vCPUs (AMD EPYC).", "r²SCAN+SOC single point with band energies (9 atoms, 3×3×3 k-mesh, with a search for the band edges over many further k-points): 8 s on 16 vCPUs (AMD EPYC).", "Together these used 4.5 vCPU-minutes."]}}